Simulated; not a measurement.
{"formula": "TbCo4B", "space_group": "P6/mmm", "property": "surface energy and work function", "of": {"face": "(0 0 0 1)", "terminations": ["3 Co, with TbB2 at 1.45 Å beneath it as cut", "TbCo2, with 3 Co at 1.93 Å beneath it as cut"]}, "method": {"name": "r²SCAN on a slab", "program": "our DFT code", "known_error": "In our r²SCAN tests on four faces of Fe and Ni, work functions were 0.25 to 1.0 eV too low, and Fe's mean surface energy matched measurement; other magnets' are untested."}, "notes": ["The slab was started in the crystal's magnetic order, and no other was tried at the face.", "The surface stress is rough: in our test on one face of a metal, it went from 0.8 to 1.9 N/m with the mesh and the thickness.", "The moments are sizes, for each element's outermost atoms, however deep those lie. Each is within a sphere whose radius is about 0.4 of its atom's shortest bond, so a change in that bond at the face changes the value by that alone.", "The cut breaks 27.5 Co–Co (2.40 to 2.42 Å), 27.5 Tb–Co (3.16 to 3.18 Å) and 4.6 Tb–Tb (3.38 Å) bonds per nm², for the two new faces together.", "The slab's two sides differ, so its energy and stress are their means, and any pair of numbers is in the order of the terminations.", "The slab is bare and stoichiometric. A learned potential (PET-OMat) chose its cut and starting positions, from which r²SCAN relaxed it, with its middle held. A reconstruction may have been missed, and no other thickness was tried.", "The remaining notes are on the crystal's structure and ground state.", "Tb is calculated as trivalent, with its 4f electrons held in the core, so their moment and levels are left out. Its PAW file is pslibrary's, regenerated with an added f projector that was set by agreement with VASP.", "r²SCAN puts the magnetic metals Cr, Fe and Co too low in energy beside many of their compounds, so one that has been made can seem unstable, most of all where that element is among its competing phases.", "r²SCAN can give a metal moments that are too large, or that the real one lacks, and can choose the wrong order."], "caution": "The crystal's structure or ground state is in some doubt; see the notes after the results.", "values": {"mean_surface_energy_J_per_m2": 2.17, "work_function_eV": [4.53, 3.83], "mean_tensile_surface_stress_averaged_over_directions_N_per_m": 0.6, "outer_atoms_move_out_from_slab_middle_A": [{"Co": -0.06}, {"Tb": -0.01, "Co": -0.04}], "moment_within_spheres_of_topmost_atoms_μB": [{"Co": 1.26}, {"Co": 1.91}], "their_moment_within_spheres_in_the_crystal_μB": [{"Co": 1.13}, {"Co": 1.91}]}, "structure": {"cell": {"a": 5.019, "c": 6.76}, "sites": [["Tb", "1a", 0, 0, 0], ["Tb", "1b", 0, 0, 0.5], ["Co", "2c", "1/3", "2/3", 0], ["Co", "6i", 0.5, 0, 0.2861], ["B", "2d", "1/3", "2/3", 0.5]], "relaxed_in": "r²SCAN", "starting_structure": "a calculated one from the Materials Project", "slab": {"atoms": 24, "thickness_A": 13.5, "surface_cell": {"a": 4.99, "b": 4.99, "gamma": 118.7}}}, "ground_state": {"method": "r²SCAN", "program": "our DFT code", "energy_above_hull_meV_per_atom": 53, "magnetic_order_without_4f_moments": "ferromagnetic", "kind_of_order_is_decided_in_this_method": false}, "notes_on_the_results": {"notes": ["The remaining notes are on the crystal's structure and ground state.", "The magnetic order is undecided, since no other order was obtained on this structure.", "A distortion to a lower symmetry strains the crystal by up to 1.3% and shifts atoms by up to 0.03 Å, which is averaged out in the structure that is given."]}, "run_times": {"this_property": ["The learned potential PET-OMat, first guess at the structure, which DFT may not use (12 atoms): 8 s on 4 vCPUs (Intel Xeon).", "The learned potential PET-OMat, screening and relaxations of candidate slabs, 4 runs (at most 96 atoms): from 61 s (1 face) to 2.5 min (12 faces) on 16 vCPUs, summing to 6.2 min.", "Our DFT code, r²SCAN relaxation in a fixed cell, 4 runs (spin-polarised, cell with vacuum): from 2.0 min (24 atoms, 64 k-points, 5 steps) to 9.6 min (72 atoms, 24 k-points, 6 steps) on 16 vCPUs (Intel Xeon), summing to 25 min.", "Our DFT code, r²SCAN single point, 8 runs (spin-polarised): from 43 s (12 atoms, 1,210 k-points) to 23 min (72 atoms, 44 k-points, cell with vacuum) on 16 vCPUs (Intel Xeon), summing to 58 min.", "Together these used 24 vCPU-hours.", "These runs were for 4 cuts of its faces together."]}}